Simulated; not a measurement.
{"formula": "BaMn(CO3)F2", "space_group": "P6_3/m", "property": "magnetic ordering temperature, exchange couplings and magnons", "method": {"name": "r²SCAN+U (U = 1.7 eV on Mn) fit to collinear orders' energies, with a classical Monte Carlo", "program": "The DFT code and UppASD 6.0.2", "known_error": "On oxides and fluorides with a U it was mostly too low, and came within a quarter of the measured ordering temperature for 7 of 9 in our first test but only 1 of 11 in a second, where it gave 0.1 to 2 times the measured one, and it was far too high for a ferromagnetic iodide."}, "notes": ["These values belong to the calculated collinear order, which may well not be the real one, and another order would have others.", "The couplings are from the energies of collinear orders, with the relaxed crystal held. 10 runs were made, in cells of up to 32 atoms. The k-meshes have 24 to 75 points.", "The model leaves out anisotropy, which can hold a collinear order against a small gain.", "The Curie–Weiss temperature is much rougher than an ordering temperature, and can have the wrong sign where couplings compete.", "A coupling's neighbours are the number of such pairs that an atom of its first site has, on average.", "With the same couplings, quantum spins S would have mean-field and Curie–Weiss temperatures (S + 1)/S times as large as these classical ones.", "With a U the couplings and magnons may still be too strong. Classical spins order too low, which can hide that in the temperature.", "The remaining notes are on the crystal's structure and ground state.", "In our tests on oxides of divalent Mn or Ni, the gap in r²SCAN with a U was mostly too narrow, by up to 1.8 eV.", "r²SCAN+U can choose the wrong magnetic order, or give one to a crystal that really has none."], "caution": "Some of these results are doubtful; see the notes after them.", "values": {"neel_temperature_K": null, "mean_field_temperature_K": null, "curie_weiss_temperature_K": -45, "model_keeps_the_order": false, "magnon_bandwidth_meV": null, "mean_spins_with_what_they_induce_μB": {"Mn": 5.0}, "chief_couplings": [{"pair": "Mn–Mn", "distance_Å": 4.92, "neighbours": 6, "spins": "67% opposed", "J_meV": -1.96}, {"pair": "Mn–Mn", "distance_Å": 5.69, "neighbours": 6, "spins": "half opposed", "J_meV": 0.01}, {"pair": "Mn–Mn", "distance_Å": 7.52, "neighbours": 6, "spins": "half opposed", "J_meV": 0.0}]}, "measured": ["Measured on BaMn(CO3)F2 (phase not stated): Curie-Weiss temperature -52 K (Curie-Weiss fit above 90 K, magnetic susceptibility)."], "structure": {"cell": {"a": 4.916, "c": 9.855}, "sites": [["Ba", "2b", 0, 0, 0], ["Mn", "2c", "1/3", "2/3", 0.25], ["C", "2d", "2/3", "1/3", 0.25], ["O", "6h", 0.373, 0.1278, 0.25], ["F", "4f", "1/3", "2/3", 0.042]], "relaxed_in": "r²SCAN+U (U = 1.7 eV on Mn)", "starting_structure": "a measured one from the Crystallography Open Database"}, "ground_state": {"method": "r²SCAN+U", "program": "dft", "energy_above_hull_meV_per_atom": 7, "magnetic_order": "antiferromagnetic"}, "notes_on_the_results": {"notes": ["They are fitted to E = −Σ J e·e over pairs of unit vectors, so a positive J favours parallel spins. There are 3 couplings, out to 7.5 Å, which take in those of longer bonds. The fit misses the energies by 0.00 meV per spin, where those energies span 7.9 meV per spin.", "All of one atom's couplings add up to: Mn +3.91 meV. In such a sum each counts as positive where it favours this order. In the model, parallel spins lie 7.8 meV per spin above this order, with the structure held.", "Cooled in UppASD, the model ends in a spiral or canted state, 0.98 meV per spin below this order. That gain is 33.3% of the cooled state's energy. In that state the Mn–Mn pairs at 4.92 Å that are parallel in this order have a mean cosine of −0.50, and the Mn–Mn pairs at 4.92 Å that are opposed in this order have a mean cosine of −0.50.", "In a classical Monte Carlo (UppASD) the cooled state orders at 5.8 K, against 23 K in mean field. Since that state isn't the collinear order that was calculated, neither of its temperatures is given as a value. In two directions or three the order has next to no stiffness against a slow twist, since its couplings are weak there, or cancel. The Monte Carlo's figure then rests on what little holds the order together, and on the shape of the sample that was simulated, so it isn't given as a value. Whether and where the real crystal orders would also depend on quantum fluctuations and on the anisotropy, which is left out."]}, "run_times": {"this_property": ["r²SCAN+U single point, 8 runs (32 atoms, spin-polarised): from 8 s to 38 s (both of those: 24 k-points) on 16 vCPUs, summing to 2.1 min.", "r²SCAN+U single point, 2 runs (16 atoms, 75 k-points, spin-polarised): 11 to 16 s each on 4 vCPUs (AMD EPYC).", "UppASD, classical Heisenberg Monte Carlo temperature scan with the model's ground state (4 spins and 36 couplings per cell, supercells of some thousands of spins): 55 s on 16 vCPUs (Intel Xeon).", "Together these used 50 vCPU-minutes."]}}